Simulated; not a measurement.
{"formula": "B3N3H3Br3", "space_group": "Pnma", "property": "spin–orbit splittings at the band edges", "method": {"name": "r²SCAN with spin–orbit coupling", "program": "dft", "known_error": "In our tests on 11 semiconductors with no atom heavier than tellurium, r²SCAN's split-off energies were typically 5% under the measured ones (in Carrier and Wei, arXiv:cond-mat/0403409), while its gaps are usually too narrow, and its spin splittings have had only one test against measurement (Sakano et al., arXiv:1205.3005)."}, "notes": ["The bands, and so the gap, were made self-consistent with spin–orbit coupling, with no atom moved.", "The crystal has an inversion, which with time reversal keeps every level twofold, so no band's spins are split.", "The remaining notes are on the crystal's structure and ground state.", "In a crystal of molecules, the gap in r²SCAN+rVV10 was typically 35 to 45% narrower than by G₀W₀ in our tests."], "values": {"r²SCAN_gap_without_the_coupling_eV": 5.45, "r²SCAN_gap_with_the_coupling_eV": 5.38, "valence_top_at": "Γ", "conduction_bottom_at": "Γ", "valence_spin_splitting_meV": 0, "valence_spin_splitting_coefficient_α_eV_Å": 0, "conduction_spin_splitting_meV": 0, "conduction_spin_splitting_coefficient_α_eV_Å": 0}, "structure": {"cell": {"a": 14.022, "b": 13.737, "c": 4}, "sites": [["B", "4c", 0.0562, 0.25, 0.0559], ["B", "8d", 0.0749, 0.6599, 0.2123], ["N", "4c", 0.382, 0.25, 0.7984], ["N", "8d", 0.0124, 0.1606, 0.9674], ["H", "4c", 0.3195, 0.25, 0.9255], ["H", "8d", 0.0444, 0.0971, 0.0312], ["Br", "4c", 0.1752, 0.25, 0.3085], ["Br", "8d", 0.1363, 0.5394, 0.3443]], "relaxed_in": "r²SCAN+rVV10", "starting_structure": "a measured one from the Crystallography Open Database"}, "ground_state": {"method": "r²SCAN+rVV10", "program": "dft", "energy_above_hull_meV_per_atom": 70, "magnetic_order": "none"}, "notes_on_the_results": {"notes": ["Without the coupling, neither edge is a threefold level that lies clear of the other bands, so no split-off energy is given."]}, "run_times": {"this_property": ["r²SCAN single point (48 atoms, 12 k-points): 16 s on 4 vCPUs (AMD EPYC).", "r²SCAN single point (48 atoms, 48 k-points): 13 s on 16 vCPUs (AMD EPYC).", "r²SCAN single point with band energies, 2 runs (48 atoms, 12 k-points): 21 s (bands at 39 k-points) and 28 s (bands at 72 k-points) on 16 vCPUs.", "r²SCAN+SOC single point with band energies (48 atoms, 12 k-points, with a search for the band edges over many further k-points): 61 s on 16 vCPUs (Intel Xeon).", "Together these used 34 vCPU-minutes."]}}